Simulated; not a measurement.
{"material": "amorphous Hf₆₂Zr₃₈ oxide", "family": "optical oxide films and glasses", "design": {"base": "Hf", "second": "Zr", "second_percent": 38, "third": null, "third_percent": 0, "fourth": null, "fourth_percent": 0}, "nominal_atomic_percent": {"Hf": 20.67, "O": 66.67, "Zr": 12.67}, "method": "One cell of this glass, which learned potentials quenched from the melt and DFT then relaxed. One cell's values scatter about the glass's. Springs kept the hot anions from pairing. So fast a quench leaves more disorder than a real glass has, and the composition may really crystallise or unmix. VASP then calculated the cells in r²SCAN+rVV10 at one k-point, without spin. A cell counts as relaxed if no force is over 0.15 eV/Å. A learned potential proposes how the ions follow a strain or a field, and directions in which it slides are pinned. That can leave one cell's modulus a fifth too high. The moduli are Voigt's averages, an upper bound. Neighbours are counted within 1.32 times the cation's usual distance to its three nearest anions, and their means are over the cations. The mean bond length averages each kind of bond's median. The formation energy is from the elements' crystals and molecules, whose runs had their own cutoff and k-meshes, with no correction. The electrons' responses are plain r²SCAN's. The spectrum is of independent electrons on a finer mesh, with the empty bands raised by HSE06's shift. Tauc's line is fitted where α is 30,000 to 200,000 per cm, and no gap is given where it ends well below the cells' lowest transitions. The index is at 633 nm, from ε∞ in a finite field, with that spectrum's dispersion.", "check_against_measurements": {"summary": "Against measurements on dense films and bulk glasses of oxides and oxynitrides, this method's mean error, and its root-mean-square error in a change, were: density 1% low and 5% (45 cases); Young's modulus 18% low and 21% (29 cases); index 1% high and 3% (34 cases); dielectric constant κ 3% low and 37% (76 cases); Tauc gap 13% low and 23% (31 cases, and 1 with no value). Over amorphous materials of all sorts, they were 1% high and 2% for 50 bond lengths, and 1% high and 13% for 53 coordination numbers. No formation energy or thermal conductivity was compared.", "properties": {"density": {"bar": "met", "least_change_taken_as_resolved": "12%"}, "Young's modulus": {"bar": "missed, with an error in a change of 21% (23% among films), against a bar of 11% and 64% for predicting no change", "least_change_taken_as_resolved": "26%"}, "refractive index": {"bar": "missed, with an error in a change of 4.1% among films, against a bar of 3.5% and 19% for predicting no change", "least_change_taken_as_resolved": "7%"}, "dielectric constant κ": {"bar": "missed, with an error in a change of 37% (45% among films), against a bar of 15% and 90% for predicting no change", "least_change_taken_as_resolved": "57%"}, "Tauc gap": {"bar": "missed, with an error in a change of 23%, against a bar of 9% and 39% for predicting no change", "least_change_taken_as_resolved": "26%"}, "mean bond length": {"bar": "missed, with an error in a change of 2.7% among films, against a bar of 2% and 22% for predicting no change", "least_change_taken_as_resolved": "4%"}, "mean coordination number": {"bar": "missed, with an error in a change of 13% (15% among films), against a bar of 10% and 69% for predicting no change", "least_change_taken_as_resolved": "17%"}}}, "known_limit": "In the comparison with measurements, five of nine films with much La or Zr had a calculated κ of 1.6 to 1.8 times the measured one, though two of LaLuO₃ had a third too little. So a rise in κ that comes from adding either may not be real.", "atoms_in_the_cell": {"Hf": 21, "O": 68, "Zr": 13}, "density_g_per_cm3": 8.078, "youngs_modulus_gpa": 145.86, "mean_coordination": 6.529, "mean_bond_length_angstrom": 2.126, "formation_energy_ev_per_atom": -3.713, "static_dielectric_constant": 21.791, "refractive_index": 2.149, "tauc_gap_ev": 5.166, "bulk_modulus_gpa": 140.61, "shear_modulus_gpa": 54.954, "electronic_dielectric_constant": 4.472, "hse06_gap_between_levels_at_gamma_ev": 5.033, "failures": [], "structure_from_the_learned_potential": {"cubic_cell_side_angstrom": 10.762, "positions_angstrom": {"Hf": [[6.44, 0.881, 6.309], [3.501, 2.72, 7.552], [1.671, 5.31, 8.187], [8.009, 3.668, 6.101], [7.679, 5.834, 9.437], [1.998, 10.717, 9.53], [10.613, 8.083, 9.703], [4.668, 4.358, 10.341], [10.291, 2.995, 9.187], [0.311, 2.414, 6.175], [7.556, 5.93, 3.518], [3.555, 7.781, 9.503], [9.861, 10.248, 7.269], [10.071, 3.678, 3.286], [5.061, 3.788, 4.619], [7.72, 3.178, 0.74], [3.252, 0.937, 4.566], [1.587, 5.821, 4.492], [6.949, 9.268, 8.658], [6.69, 8.714, 5.145], [8.808, 10.719, 0.311]], "O": [[1.533, 7.048, 9.21], [8.81, 4.25, 9.997], [8.233, 4.051, 2.462], [0.211, 6.971, 0.679], [5.228, 9.845, 6.028], [2.19, 0.95, 2.828], [0.849, 1.619, 10.335], [3.036, 3.66, 0.739], [10.411, 1.344, 7.864], [3.123, 9.328, 8.215], [0.578, 9.63, 8.584], [1.419, 3.258, 7.771], [3.159, 0.744, 0.424], [10.361, 8.47, 6.323], [8.934, 9.674, 9.097], [1.549, 9.067, 2.724], [5.05, 7.376, 5.268], [6.971, 10.462, 10.44], [7.554, 2.171, 7.283], [5.576, 5.206, 3.003], [3.353, 4.447, 8.72], [8.958, 1.867, 10.424], [2.402, 6.158, 2.573], [6.734, 2.478, 4.785], [7.488, 7.674, 10.265], [5.893, 2.235, 0.843], [10.592, 0.34, 5.479], [0.8, 3.932, 4.616], [6.393, 7.757, 3.182], [10.395, 9.47, 0.495], [5.681, 5.734, 8.958], [3.337, 1.068, 8.652], [7.12, 10.692, 4.298], [0.78, 5.937, 6.453], [4.755, 4.101, 6.634], [9.81, 3.8, 7.226], [6.579, 5.038, 5.257], [6.551, 7.844, 7.28], [3.686, 6.884, 7.569], [5.253, 8.737, 9.9], [3.51, 5.156, 4.618], [5.103, 2.73, 9.198], [8.147, 7.329, 5.078], [4.472, 2.283, 3.371], [5.288, 10.461, 1.285], [0.082, 7.123, 3.904], [2.46, 9.101, 10.708], [2.26, 2.161, 5.819], [10.411, 1.788, 2.586], [9.483, 6.858, 8.529], [9.113, 5.048, 4.752], [4.43, 10.383, 3.545], [3.557, 6.114, 10.755], [0.653, 4.046, 1.796], [8.652, 6.685, 2.093], [7.733, 5.394, 7.375], [4.325, 8.104, 1.781], [6.573, 4.796, 0.257], [8.132, 9.326, 1.708], [0.71, 4.588, 9.823], [5.917, 0.218, 8.275], [4.604, 1.669, 6.025], [7.932, 1.216, 2.049], [9.348, 2.453, 4.893], [7.88, 10.009, 6.68], [9.877, 9.617, 3.573], [2.373, 10.125, 5.532], [2.465, 7.655, 4.969]], "Zr": [[9.13, 0.665, 3.761], [9.989, 8.102, 2.135], [1.715, 2.223, 1.313], [9.531, 6.542, 6.409], [1.713, 5.545, 0.767], [0.834, 9.057, 4.637], [3.624, 8.685, 6.38], [4.344, 6.76, 3.345], [6.341, 8.625, 1.043], [5.134, 0.9, 10.075], [5.917, 0.976, 2.736], [5.579, 5.992, 6.948], [3.159, 9.861, 1.843]]}}, "structure_relaxed_by_dft": {"cubic_cell_side_angstrom": 10.738, "positions_angstrom": {"Hf": [[6.431, 0.865, 6.3], [3.492, 2.707, 7.53], [1.725, 5.334, 8.146], [7.983, 3.652, 6.08], [7.651, 5.83, 9.414], [1.977, 10.697, 9.504], [10.578, 8.063, 9.685], [4.664, 4.341, 10.331], [10.278, 3.014, 9.151], [0.314, 2.411, 6.15], [7.526, 5.91, 3.505], [3.548, 7.768, 9.504], [9.839, 10.23, 7.26], [10.034, 3.675, 3.271], [5.033, 3.783, 4.594], [7.708, 3.175, 0.721], [3.251, 0.919, 4.567], [1.574, 5.801, 4.472], [6.935, 9.247, 8.639], [6.675, 8.689, 5.123], [8.795, 10.71, 0.309]], "O": [[1.528, 7.036, 9.209], [8.799, 4.258, 9.971], [8.193, 4.04, 2.46], [0.192, 6.951, 0.678], [5.226, 9.806, 6.036], [2.189, 0.933, 2.836], [0.844, 1.624, 10.306], [3.021, 3.649, 0.74], [10.437, 1.339, 7.851], [3.118, 9.302, 8.205], [0.581, 9.592, 8.552], [1.423, 3.298, 7.712], [3.129, 0.736, 0.428], [10.332, 8.454, 6.307], [8.92, 9.655, 9.083], [1.551, 9.036, 2.725], [5.034, 7.347, 5.273], [6.959, 10.451, 10.417], [7.561, 2.148, 7.27], [5.54, 5.195, 2.99], [3.359, 4.404, 8.722], [8.948, 1.875, 10.386], [2.395, 6.15, 2.565], [6.709, 2.466, 4.764], [7.473, 7.675, 10.239], [5.874, 2.249, 0.844], [10.572, 0.34, 5.465], [0.791, 3.915, 4.599], [6.369, 7.744, 3.183], [10.383, 9.461, 0.494], [5.653, 5.733, 8.95], [3.326, 1.064, 8.632], [7.122, 10.663, 4.294], [0.78, 5.927, 6.43], [4.755, 4.075, 6.617], [9.779, 3.784, 7.197], [6.557, 5.023, 5.232], [6.532, 7.812, 7.279], [3.632, 6.827, 7.571], [5.241, 8.742, 9.881], [3.491, 5.141, 4.628], [5.114, 2.72, 9.172], [8.125, 7.31, 5.07], [4.444, 2.277, 3.356], [5.271, 10.455, 1.28], [0.067, 7.099, 3.899], [2.441, 9.079, 10.686], [2.261, 2.157, 5.799], [10.396, 1.786, 2.557], [9.445, 6.848, 8.501], [9.083, 5.027, 4.734], [4.45, 10.35, 3.555], [3.551, 6.096, 10.733], [0.636, 4.055, 1.793], [8.618, 6.668, 2.082], [7.698, 5.357, 7.362], [4.319, 8.088, 1.757], [6.571, 4.796, 0.254], [8.127, 9.312, 1.712], [0.73, 4.588, 9.781], [5.907, 0.223, 8.252], [4.598, 1.653, 6.009], [7.921, 1.213, 2.028], [9.323, 2.442, 4.868], [7.858, 9.973, 6.675], [9.867, 9.595, 3.57], [2.376, 10.092, 5.534], [2.464, 7.624, 4.955]], "Zr": [[9.116, 0.664, 3.743], [9.963, 8.086, 2.134], [1.698, 2.215, 1.321], [9.51, 6.52, 6.393], [1.7, 5.527, 0.746], [0.831, 9.038, 4.641], [3.616, 8.649, 6.379], [4.308, 6.755, 3.338], [6.331, 8.619, 1.045], [5.117, 0.894, 10.052], [5.906, 0.988, 2.739], [5.567, 5.964, 6.931], [3.149, 9.836, 1.835]]}}, "run_times": ["melt and quench on the learned potential PET-MAD-S 1.6 (with VASP's single points, to correct its pressure), 5 runs (102 atoms): 7,560 to 8,184 s each on 4 vCPUs (AMD EPYC).", "r²SCAN+rVV10 relaxation in VASP, 6 runs (99 to 102 atoms): 311 to 1,099 s each on 16 vCPUs (AMD EPYC, Intel Xeon).", "r²SCAN response to a field in VASP, 4 runs (102 atoms): 1,179 to 2,175 s each on 16 vCPUs (AMD EPYC, Intel Xeon).", "r²SCAN+rVV10 force constants in VASP, 4 runs (102 atoms): 566 to 886 s each on 16 vCPUs (AMD EPYC).", "r²SCAN+rVV10 elastic constants in VASP, 6 runs (99 to 102 atoms): 871 to 1,364 s each on 16 vCPUs (AMD EPYC, Intel Xeon).", "HSE06 levels in VASP, 4 runs (102 atoms): 227 to 380 s each on 16 vCPUs (AMD EPYC).", "r²SCAN optical spectrum in VASP, 4 runs (102 atoms): 579 to 1,205 s each on 16 vCPUs (AMD EPYC, Intel Xeon).", "melt and quench on the learned potential PET-MAD-S 1.6 (99 atoms): 6,242 s on 4 vCPUs (AMD EPYC)."]}